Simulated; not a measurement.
{"formula": "Nb2W3Mo2", "space_group": "R-3m", "property": "phonon-limited electrical resistivity", "method": {"name": "Harmonic phonons and their coupling to the electrons by linear response in PBEsol, with spin–orbit coupling, and then the Boltzmann equation, whose result our own script scales to the converged plasma energy", "program": "dft", "known_error": "In our tests on 16 heavy metals it gave 0.6 to 1.3 times the measured resistivities, and typically 0.85 times."}, "notes": ["W and Mo are ordered here on sites with like surroundings, over which a real sample may mix them at random. The resistivity is the ordered model's. Scattering by disorder is left out, and can far outweigh the phonons', so the disordered alloy's may be many times higher.", "The mesh of phonons stands for a supercell 12 Å wide. The electrons' smearing of 0.4 eV, with which the phonons were calculated, can hide a weak charge-density wave. For the sums over the Fermi surface, the phonons and their coupling were interpolated onto a much denser mesh.", "The resistivity that is given without an axis is the inverse of the conductivity's mean over directions, the mean free path is a mean too, and the plasma energy a root mean square.", "In our tests on 19 superconductors, which were without spin–orbit coupling, λ in PBEsol missed the value inferred from experiment by a factor of 1.4 on average.", "It's in PBEsol since we don't run r²SCAN's linear response with spin–orbit coupling."], "caution": "Some of these results are doubtful; see the notes after them.", "values": {"resistivity_300K_microohm_cm": 5.6, "resistivity_by_axis_300K_microohm_cm": {"a": 5.3, "c": 6.2}, "resistivity_rise_300K_percent_per_K": 0.38, "resistivity_77K_microohm_cm": 0.65, "resistivity_of_8nm_wire_along_best_of_three_axes_300K_microohm_cm": 15, "current_weighted_mean_free_path_300K_nm": 18, "drude_lifetime_300K_fs": 20, "electronic_thermal_conductivity_by_wiedemann_franz_300K_W_per_m_K": 130, "plasma_energy_eV": 6.6, "plasma_energy_by_axis_eV": {"a": 6.7, "c": 6.3}, "root_mean_square_fermi_speed_1e6_m_per_s": 0.77, "states_of_both_spins_at_fermi_level_per_eV_per_atom": 0.45, "electron_phonon_coupling_lambda": 0.23, "transport_electron_phonon_coupling": 0.22, "phonon_energy_below_which_half_of_the_transport_coupling_lies_meV": 23, "phonon_energy_below_which_half_of_the_resistivity_at_77K_lies_meV": 20}, "structure": {"cell": {"a": 4.517, "c": 19.381}, "sites": [["Nb", "6c", 0, 0, 0.4268], ["W", "3a", 0, 0, 0], ["W", "6c", 0, 0, 0.1441], ["Mo", "6c", 0, 0, 0.2853]], "relaxed_in": "r²SCAN", "starting_structure": "a calculated one from the Alexandria database"}, "ground_state": {"method": "r²SCAN", "program": "dft", "energy_above_hull_meV_per_atom": 1, "magnetic_order": "none"}, "notes_on_the_results": {"notes": ["The values aren't for the structure given, but for the one to which it relaxes again in PBEsol without spin–orbit coupling, where its volume is 1.9% smaller.", "In μΩ cm, the resistivity is 1207 times the transport coupling, λ_tr, over the square of the plasma energy in eV, times 0.93 for how fully 300 K excites the phonons, and times 0.97 for the rest: the current favours the states that scatter least, and the bands change within kT of the Fermi level. The rise with temperature and the value at 77 K are by Ziman's formula, which at 77 K lay 10 to 80% above the full Boltzmann equation in our tests.", "The wire is a square one along c, the best of three directions at right angles, whose walls scatter every electron diffusely. Wires in other directions may differ: in our two tests on cubic metals, they gave up to 7% more in NiAl, and about twice as much in ReO₃.", "The mean free path isn't scaled to the converged plasma energy, and its convergence with the mesh for the Fermi surface wasn't checked. With an eighth of the points on the mesh for the Fermi surface, the resistivity comes out within 1%, and the wire's differs by 1%. The full mesh's density of states is within 3% of the converged one. The phonons' own mesh wasn't refined. At q = (0, 0, 1.5) and q = (0.5, 0, 0.5) in the reciprocal axes of the cell that is given, where a distortion would double the primitive cell, the phonons are merely interpolated, so an instability there could be missed."]}, "run_times": {"this_property": ["PBEsol single point, 2 runs (7 atoms): 6 s (108 k-points) and 18 s (864 k-points) on 4 vCPUs (Intel Xeon).", "PBEsol relaxation (7 atoms, 320 k-points, 6 steps): 15 s on 4 vCPUs (Intel Xeon).", "PBEsol+SOC DFPT electron–phonon coupling with its ground state, Boltzmann resistivity and Eliashberg equations (7 atoms, 432 k-points, 16-point q-mesh, 8,192-point fine k- and q-mesh): 33 min on 60 vCPUs (Intel Xeon).", "Together these used 33 vCPU-hours."]}}